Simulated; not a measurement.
{"formula": "NiPdGe", "space_group": "P4/nmm", "property": "surface energy and work function", "of": {"face": "(1 0 1)", "termination": "Pd, with Ni at 0.44 Å beneath it as cut"}, "method": {"name": "r²SCAN on a slab", "program": "dft", "known_error": "In our r²SCAN tests, work functions were 0.2 eV too low on average and up to 0.7 (37 faces of 16 crystals), and five elements' mean surface energies within 21% of measurement; compounds' are untested."}, "notes": ["The slab has no spin, so any moment that Ni would take up at the face is left out.", "The surface stress is rough: in our test on one face of a metal, it went from 0.8 to 1.9 N/m with the mesh and the thickness.", "The slab is bare and stoichiometric. A learned potential (PET-OMat) chose its cut and starting positions, from which r²SCAN relaxed it. A reconstruction may have been missed, and no other thickness was tried."], "caution": "The crystal's structure or ground state is in some doubt; see the notes after the results.", "values": {"surface_energy_J_per_m2": 1.58, "work_function_eV": 4.68, "tensile_surface_stress_averaged_over_directions_N_per_m": -0.3, "outer_atoms_move_out_from_slab_middle_A": {"Pd": -0.42}}, "structure": {"origin_choice": 2, "cell": {"a": 3.609, "c": 6.214}, "sites": [["Ni", "2a", 0.75, 0.25, 0], ["Pd", "2c", 0.25, 0.25, 0.3604], ["Ge", "2c", 0.25, 0.25, 0.7561]], "relaxed_in": "r²SCAN", "starting_structure": "a calculated one from the Materials Project", "slab": {"atoms": 30, "thickness_A": 15.6, "surface_cell": {"a": 3.61, "b": 7.19, "gamma": 90.0}}}, "ground_state": {"method": "r²SCAN", "program": "dft", "energy_above_hull_meV_per_atom": 0, "magnetic_order": "none"}, "notes_on_the_results": {"notes": ["The cut breaks 23.1 Ni–Pd (2.88 Å), 15.4 Pd–Ge (2.65 Å), 7.7 Ni–Ge (2.36 Å), 7.7 Ni–Ni (2.55 Å) and 7.7 Pd–Pd (3.09 Å) bonds per nm², for the two new faces together.", "The remaining notes are on the crystal's structure and ground state.", "Learned potentials relaxed some other structures of this formula and put them higher, and DFT didn't calculate them, so one may still be lower."]}, "run_times": {"this_property": ["The learned potential PET-OMat, first guess at the structure, which DFT may not use (6 atoms): 14 s on 4 vCPUs (AMD EPYC).", "The learned potential PET-OMat, screening and relaxations of candidate slabs, 3 runs (at most 112 atoms): from 32 s (1 face) to 2.9 min (12 faces) on 16 vCPUs, summing to 4.2 min.", "r²SCAN relaxation in a fixed cell, 4 runs (cell with vacuum): from 13 s (12 atoms, 100 k-points, 4 steps) to 2.1 min (48 atoms, 30 k-points, 5 steps) on 16 vCPUs (AMD EPYC), summing to 3.5 min.", "r²SCAN single point, 4 runs: from 14 s (6 atoms, 2,475 k-points) to 42 s (6 atoms, 2,520 k-points) on 4 vCPUs (AMD EPYC), summing to 1.7 min.", "r²SCAN single point, 4 runs: from 17 s (12 atoms, 1,350 k-points) to 2.3 min (48 atoms, 75 k-points, cell with vacuum) on 16 vCPUs (AMD EPYC), summing to 4.1 min.", "Together these used 3.3 vCPU-hours.", "These runs were for 4 cuts of its faces together."]}}